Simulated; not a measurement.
{"formula": "BN", "space_group": "R3m", "property": "spin–orbit splittings at the band edges", "method": {"name": "r²SCAN with spin–orbit coupling", "program": "dft", "known_error": "In our tests on 11 semiconductors with no atom heavier than tellurium, r²SCAN's split-off energies were typically 5% under the measured ones (in Carrier and Wei, arXiv:cond-mat/0403409), while its gaps are usually too narrow, and its spin splittings have had only one test against measurement (Sakano et al., arXiv:1205.3005)."}, "notes": ["The bands, and so the gap, were made self-consistent with spin–orbit coupling, with no atom moved.", "Coordinates of k are in the reciprocal axes of the conventional cell.", "The remaining notes are on the crystal's structure and ground state.", "The gap in r²SCAN+rVV10 is typically 20 to 30% too narrow, by our tests."], "values": {"r²SCAN_gap_without_the_coupling_eV": 4.65, "r²SCAN_gap_with_the_coupling_eV": 4.65, "valence_top_at": "near k = (0.31, 0.31, 0)", "conduction_bottom_at": "zone-boundary point k = (0, 0.5, 1)", "valence_spin_splitting_meV": 0, "conduction_spin_splitting_meV": 0, "conduction_spin_splitting_coefficient_α_eV_Å": "under 0.05"}, "measured": ["Measured: optical gap 5.95 eV (3-layer polytype, 8 K, micro-photoluminescence)."], "structure": {"cell": {"a": 2.5, "c": 9.759}, "sites": [["B", "3a", 0, 0, 0], ["N", "3a", 0, 0, 0.333]], "relaxed_in": "r²SCAN+rVV10", "starting_structure": "a calculated one from the Materials Project"}, "ground_state": {"method": "r²SCAN+rVV10", "program": "dft", "energy_above_hull_meV_per_atom": 0, "magnetic_order": "none"}, "notes_on_the_results": {"notes": ["Without the coupling, neither edge is a threefold level that lies clear of the other bands, so no split-off energy is given.", "Spins at the valence edge: the band's two branches lie within 1 meV of each other. The edge is a valley away from the k-points at which time reversal makes them meet, so it has no linear coefficient.", "Spins at the conduction edge: the band's two branches lie within 1 meV of each other. Near the zone-boundary point k = (0, 0.5, 1) they have no splitting that is linear in k, or one with a coefficient under 0.05 eV Å."]}, "run_times": {"this_property": ["r²SCAN single point, 2 runs (2 atoms): 5 s (675 k-points) and 6 s (2,560 k-points) on 4 vCPUs (AMD EPYC).", "r²SCAN single point with band energies, 3 runs (2 atoms, 675 k-points): from 4 s to 5 s (both of those: bands at 30 k-points) on 4 vCPUs (AMD EPYC), summing to 14 s.", "r²SCAN+SOC single point with band energies (2 atoms, 675 k-points, with a search for the band edges over many further k-points): 7 s on 4 vCPUs (AMD EPYC).", "Together these used 2.1 vCPU-minutes."]}}